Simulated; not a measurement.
{"formula": "Cs2Pd2RhS4", "space_group": "Fmmm", "property": "refractive index and optical absorption", "method": {"name": "r²SCAN+rVV10 by independent particles, moved to HSE06's gap, without excitons, local fields, phonons or spin–orbit coupling", "program": "dft", "known_error": "We have no test on magnets, and in our tests on 54 other crystals with direct gaps over 1.2 eV, it missed the refractive index measured below the gap by 3% on average."}, "notes": ["The onsets share the error of HSE06's gap. In our one test on a magnet of a 4d or 5d metal HSE06's gap was about 2 eV wider than the measured one, and in 44 magnetic insulators of 3d metals it missed by 0.7 eV on average.", "Coordinates of k are in the reciprocal axes of the conventional cell.", "The remaining notes are on the crystal's structure and ground state.", "r²SCAN+rVV10 can choose the wrong magnetic order, or give one to a crystal that really has none."], "caution": "Some of these results are doubtful; see the notes after them.", "values": {"refractive_index_at_long_wavelengths": 2.53, "electronic_permittivity": 6.39, "refractive_index_at_589_nm": 2.52, "refractive_index_at_589_nm_by_polarisation": {"along a": 2.5, "along b": 2.46, "along c": 2.61}, "birefringence_at_long_wavelengths": 0.227, "birefringence_at_589_nm": 0.153, "abbe_number": null, "onset_of_direct_absorption_at_1_per_μm_eV": 1.48, "onset_above_band_gap_eV": 0.12, "onset_of_direct_absorption_at_10_per_μm_eV": 3.09, "direct_absorption_at_589_nm_per_μm": 0.7, "efficiency_of_an_ideal_solar_cell_0.5_μm_thick_by_direct_absorption_percent": 25.4}, "structure": {"cell": {"a": 6.28, "b": 10.417, "c": 14.181}, "sites": [["Cs", "8i", 0, 0, 0.3372], ["Pd", "8e", 0.25, 0.25, 0], ["Rh", "4a", 0, 0, 0], ["S", "16m", 0, 0.1687, 0.1087]], "relaxed_in": "r²SCAN+rVV10", "starting_structure": "a calculated one from the Open Quantum Materials Database"}, "ground_state": {"method": "r²SCAN+rVV10", "program": "dft", "energy_above_hull_meV_per_atom": 32, "magnetic_order": "ferromagnetic", "kind_of_order_is_decided_in_this_method": false}, "notes_on_the_results": {"notes": ["Every transition is moved up by 1.30 eV, which makes the least direct gap 1.46 eV, as in HSE06. The band gap in HSE06 is 1.36 eV, and without phonons nothing is absorbed between the two.", "The transition across r²SCAN+rVV10's least direct gap, at the zone-boundary point k = (0, 0, 1), is forbidden or nearly so: its Kane energy 2|p|²/m is under 0.01 eV. The first transition at that point whose mean Kane energy is 1 eV or more lies 2.74 eV higher.", "Some polarisation reaches 1 per μm at 1.47 eV, and at 2.45 eV all of them do, a spread of 0.99 eV. By axis, it is first reached at 1.48 eV along a, 1.47 eV along b and 2.45 eV along c. In between, the strongest absorption falls back to 0.78 per μm, at 2.19 eV.", "Up to 8 eV, the mean ε₂, smoothed by 0.1 eV, has 5 peaks, of which the lowest in energy and the most prominent are 1.9 at 1.7 eV, 7.9 at 3.6 eV, 8.1 at 4.3 eV and 5.5 at 5.5 eV.", "Light of 589 nm lies above the direct gap, so the index there is the real part of a complex one, which we haven't tested and which can change fast with the wavelength. The mean index rises by 0.3660 from 656 to 486 nm, for an Abbe number of 4.2, which doesn't count, since the crystal absorbs at or near those wavelengths.", "Sunlight (AM1.5G) offers 34.2 mA/cm² above the band gap of 1.36 eV, of which a film 500 nm thick on a mirror, with no reflection at its front, absorbs 26.1 by direct transitions. With only the radiative loss of a perfect absorber with that gap, a film's efficiency would be 25.4%. That is as uncertain as the absorption near the edge.", "The shift exceeds the gap that it corrects, so the strength of the absorption near the edge is uncertain. Where that absorption is strong, the index is uncertain too, even at long wavelengths. In a magnet one shift for all transitions is crude, and those within an ion's own shell, which colour many such crystals, are missing.", "HSE06 can hold up moments and open a false gap in a compound of a 4d or 5d metal that is really a metal, as many ruthenates and molybdates are.", "The remaining notes are on the crystal's structure and ground state.", "The magnetic order is undecided, since the lowest states are too close to rank with confidence.", "Calculated moments can open a gap as narrow as this crystal's in one that is really a metal, as r²SCAN's do in TaSe₂, though a real gap may also be wider.", "The ground state leaves out spin–orbit coupling, which is strong on Rh, and can change or remove the moments, and with them the order and any gap."]}, "run_times": {"this_property": ["HSE06 single point with band energies (9 atoms, 32 k-points, bands at 1 k-point, spin-polarised): 23 s on 16 vCPUs (Intel Xeon).", "r²SCAN+rVV10 single point with independent-particle optics (9 atoms, 384 k-points, 192-point k-mesh for the optics, 106 bands, k·p interpolation between the k-points, spin-polarised): 68 s on 16 vCPUs (Intel Xeon).", "r²SCAN+rVV10 single point with independent-particle optics (9 atoms, 384 k-points, 1 k-point for the optics, 27 empty bands, spin-polarised): 47 s on 16 vCPUs (Intel Xeon).", "Together these used 37 vCPU-minutes."]}}